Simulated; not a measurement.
{"formula": "C8H8N2Na2O14U", "space_group": "P-1", "property": "phonon spectrum", "method": {"name": "harmonic phonons by finite displacements in r²SCAN+U", "program": "The DFT code for the forces and phonopy 4.13 for the interpolation, with our own scripts for the force constants and sums", "known_error": "In our tests of r²SCAN on insulators without moments, the highest optical frequency at Γ, without any longitudinal shift, was typically 1.3% from the measured one (91 crystals) and the entropy at 298 K 1.2% (62), with nine in ten within about 6 and 4%, but one soft polar mode was 30% too low."}, "notes": ["The force constants are from frozen waves at 8 distinct wavevectors, on a superlattice that is at least 11 Å across.", "The LO–TO splitting is from Born charges and ε∞ found by perturbation theory with r²SCAN+U.", "The optical frequencies at Γ are without the shift of the longitudinal modes.", "The sums over the modes are given whether or not the crystal survives to each temperature, and leave out anharmonicity and thermal expansion.", "An instability between the calculated wavevectors could be missed, as could a weak one to a uniform strain.", "The Debye temperature is that of a Debye spectrum with the same mean frequency, and can lie far from the usual one, which rests on the sound waves.", "The dispersion's lines are in the reciprocal axes of the conventional cell, and run from Γ up to the wave that doubles the primitive cell. A point with * is interpolated, which is least sure for the lowest branches, and can make a real mode imaginary. At ζ = 0 the longitudinal modes have their shift for that direction. Only the lowest and the highest modes are listed, and … stands for the rest.", "Wavevectors q are in the reciprocal axes of the conventional cell.", "The vibrations are calculated without spin–orbit coupling, which can shift them with such heavy atoms.", "The remaining notes are on the crystal's structure and ground state.", "In our tests on UO₂, CeO₂ and CeF₃, the gap in r²SCAN+U was about 1 to 3 eV too narrow (against the measured gaps in Chen and Kaltsoyannis, J. Phys. Chem. C 126, 11426, 2022; Lukens et al., Chemical Science, 2023; and Itoh et al., Journal of Luminescence, 2009).", "With spin–orbit coupling a gap in r²SCAN+U is usually too narrow, so it needn't be nearer the real one than the gap without."], "structure": {"cell": {"a": 5.741, "b": 6.543, "c": 10.193, "alpha": 75.93, "beta": 84.11, "gamma": 80.78}, "sites": [["Na", "2i", 0.2155, 0.1518, 0.5052], ["U", "1a", 0, 0, 0], ["C", "2i", 0.1119, 0.503, 0.1999], ["C", "2i", 0.3311, 0.4986, 0.1034], ["C", "2i", 0.3818, 0.8206, 0.7608], ["C", "2i", 0.4624, 0.6494, 0.883], ["O", "2i", 0.0404, 0.3316, 0.8377], ["O", "2i", 0.0832, 0.3545, 0.2967], ["O", "2i", 0.1673, 0.8769, 0.3922], ["O", "2i", 0.2373, 0.972, 0.7927], ["O", "2i", 0.2341, 0.0485, 0.0852], ["O", "2i", 0.3922, 0.3687, 0.6237], ["O", "2i", 0.4435, 0.8052, 0.6435], ["N", "2i", 0.3031, 0.645, 0.9878], ["H", "2i", 0.1483, 0.9622, 0.3013], ["H", "2i", 0.2833, 0.3369, 0.704], ["H", "2i", 0.3178, 0.7844, 0.3857], ["H", "2i", 0.3985, 0.5199, 0.6096]], "relaxed_in": "r²SCAN+U (U = 1 eV on uranium)", "starting_structure": "a measured one from the Crystallography Open Database"}, "values": {"has_imaginary_modes": false, "highest_frequency_cm-1": 3769, "optical_frequencies_at_gamma_cm-1": [64, 68, 82, 85, 90, 110, 114, 115, 126, 127, 143, 144, 146, 152, 153, 158, 164, 169, 172, 176, 179, 189, 194, 201, 202, 209, 215, 221, 226, 230, 235, 239, 259, 264, 267, 278, 281, 292, 299, 316, 359, 384, 386, 426, 441, 467, 476, 485, 486, 488, 513, 518, 524, 586, 600, 620, 647, 684, 697, 723, 736, 745, 757, 765, 788, 790, 810, 829, 834, 840, 850, 869, 878, 912, 1040, 1170, 1217, 1276, 1322, 1328, 1343, 1390, 1396, 1426, 1562, 1568, 1624, 1649, 1659, 1662, 1673, 1677, 1706, 1731, 3445, 3449, 3507, 3517, 3666, 3670, 3764, 3767], "highest_longitudinal_frequency_at_gamma_cm-1": 3769, "frequencies_at_zone_boundary_cm-1": {"q = (0, 0, 1/2)": [30, 32, 36, 51, 78, 80, 91, 93, 101, 115, 123, 123, 127, 128, 148, 149, 150, 158, 160, 164, 169, 177, 181, 184, 188, 193, 203, 203, 209, 212, 223, 226, 228, 236, 242, 259, 262, 270, 275, 290, 292, 300, 315, 359, 386, 388, 428, 442, 465, 476, 481, 489, 490, 512, 522, 553, 590, 599, 620, 652, 684, 696, 721, 739, 744, 761, 766, 779, 793, 812, 830, 835, 841, 850, 869, 882, 915, 1040, 1170, 1217, 1277, 1321, 1328, 1343, 1390, 1396, 1426, 1562, 1568, 1641, 1650, 1659, 1661, 1673, 1678, 1728, 1731, 3449, 3449, 3511, 3517, 3666, 3670, 3767, 3768], "q = (1/2, 1/2, 1/2)": [37, 45, 56, 64, 78, 86, 95, 99, 103, 111, 112, 119, 133, 136, 138, 145, 149, 154, 155, 160, 165, 169, 177, 177, 192, 194, 199, 201, 207, 214, 221, 227, 232, 241, 251, 261, 263, 272, 276, 278, 294, 297, 322, 359, 383, 385, 429, 451, 470, 484, 486, 496, 497, 505, 514, 524, 595, 600, 616, 644, 679, 697, 723, 742, 744, 764, 776, 781, 800, 812, 826, 838, 840, 856, 869, 878, 925, 1040, 1170, 1219, 1275, 1322, 1328, 1343, 1390, 1404, 1427, 1562, 1568, 1641, 1653, 1662, 1665, 1667, 1674, 1706, 1721, 3451, 3452, 3509, 3520, 3667, 3674, 3765, 3766], "q = (1/2, 1/2, 0)": [38, 49, 58, 68, 82, 84, 88, 90, 103, 107, 126, 129, 135, 139, 139, 142, 146, 147, 152, 158, 166, 175, 178, 180, 191, 192, 198, 200, 209, 214, 219, 227, 234, 236, 252, 263, 264, 272, 275, 276, 292, 297, 325, 359, 383, 385, 428, 452, 470, 485, 487, 491, 496, 504, 520, 524, 594, 600, 616, 644, 679, 698, 724, 740, 743, 772, 773, 778, 797, 810, 827, 835, 840, 855, 869, 879, 925, 1040, 1170, 1219, 1275, 1322, 1329, 1343, 1390, 1404, 1427, 1562, 1568, 1641, 1652, 1660, 1666, 1669, 1674, 1707, 1722, 3449, 3454, 3508, 3521, 3668, 3673, 3764, 3766], "q = (0, 1/2, 0)": [41, 51, 66, 74, 83, 88, 88, 95, 97, 103, 108, 122, 127, 138, 138, 143, 145, 148, 165, 166, 174, 175, 180, 187, 189, 197, 205, 213, 216, 218, 222, 225, 239, 242, 254, 258, 259, 263, 267, 283, 293, 293, 313, 358, 392, 396, 415, 440, 469, 471, 484, 493, 500, 503, 517, 522, 586, 606, 625, 645, 684, 695, 724, 736, 746, 769, 769, 781, 795, 808, 831, 838, 842, 842, 868, 876, 913, 1044, 1179, 1215, 1271, 1319, 1337, 1352, 1394, 1408, 1427, 1563, 1568, 1646, 1650, 1666, 1669, 1679, 1679, 1704, 1717, 3447, 3451, 3509, 3518, 3668, 3675, 3766, 3766], "q = (1/2, 0, 0)": [44, 50, 61, 77, 78, 84, 89, 102, 107, 111, 112, 120, 122, 131, 139, 144, 153, 155, 160, 163, 165, 171, 179, 181, 185, 190, 205, 213, 215, 219, 225, 234, 239, 241, 253, 260, 260, 265, 266, 275, 293, 298, 317, 361, 392, 396, 416, 447, 472, 478, 483, 486, 495, 506, 515, 517, 590, 607, 621, 642, 680, 696, 725, 744, 749, 763, 767, 788, 796, 810, 833, 837, 837, 840, 868, 873, 931, 1044, 1179, 1216, 1271, 1319, 1341, 1351, 1392, 1405, 1427, 1563, 1568, 1633, 1645, 1663, 1665, 1680, 1690, 1703, 1704, 3449, 3459, 3511, 3520, 3666, 3670, 3765, 3766], "q = (1/2, 0, 1/2)": [45, 56, 58, 78, 82, 83, 88, 98, 103, 105, 109, 127, 132, 138, 140, 150, 151, 153, 158, 159, 160, 169, 176, 183, 191, 197, 203, 208, 212, 220, 227, 235, 237, 241, 255, 258, 262, 263, 264, 274, 293, 300, 320, 359, 390, 397, 417, 446, 473, 476, 479, 488, 493, 511, 514, 516, 594, 606, 619, 644, 680, 696, 723, 744, 747, 760, 777, 779, 797, 814, 833, 836, 837, 840, 868, 873, 930, 1044, 1179, 1216, 1271, 1320, 1340, 1352, 1391, 1405, 1427, 1562, 1568, 1629, 1651, 1662, 1664, 1680, 1691, 1702, 1704, 3452, 3456, 3511, 3518, 3666, 3671, 3764, 3766], "q = (0, 1/2, 1/2)": [47, 54, 57, 65, 79, 84, 87, 90, 94, 104, 110, 127, 135, 142, 144, 146, 148, 152, 155, 156, 163, 174, 180, 187, 191, 200, 211, 211, 217, 219, 220, 229, 231, 249, 257, 262, 263, 264, 267, 276, 290, 292, 312, 359, 391, 396, 414, 441, 465, 471, 484, 497, 498, 504, 515, 519, 586, 605, 615, 654, 684, 695, 723, 739, 745, 764, 774, 779, 798, 808, 832, 837, 841, 842, 868, 876, 915, 1044, 1179, 1215, 1271, 1319, 1339, 1352, 1392, 1408, 1427, 1563, 1568, 1651, 1662, 1663, 1666, 1670, 1680, 1709, 1711, 3446, 3454, 3508, 3518, 3668, 3674, 3765, 3766]}, "dispersion_cm-1": {"(ζ, 0, 0)": {"ζ = 0": [0, 0, 0, 65, 68, 82, 85, 91, 110, 114, 115, 127, 127, 143, 144, 147, 152, "…", 3517, 3666, 3670, 3765, 3767], "ζ = 1/4*": [27, 35, 59, 68, 77, 81, 87, 93, 105, 108, 116, 123, 128, 136, 139, "…", 3519, 3666, 3670, 3765, 3767], "ζ = 1/2": [44, 50, 61, 77, 78, 84, 89, 102, 107, 111, 112, 120, 122, 131, 139, "…", 3520, 3666, 3670, 3765, 3766]}, "(0, ζ, 0)": {"ζ = 0": [0, 0, 0, 64, 68, 83, 85, 90, 110, 114, 116, 127, 132, 144, 145, 148, 152, "…", 3517, 3666, 3674, 3765, 3767], "ζ = 1/4*": [26, 38, 55, 67, 77, 81, 88, 89, 102, 107, 117, 122, 133, 139, 141, "…", 3517, 3667, 3675, 3765, 3767], "ζ = 1/2": [41, 51, 66, 74, 83, 88, 88, 95, 97, 103, 108, 122, 127, 138, 138, "…", 3518, 3668, 3675, 3766, 3766]}, "(0, 0, ζ)": {"ζ = 0": [0, 0, 0, 64, 68, 83, 85, 91, 110, 114, 115, 127, 127, 144, 144, 147, 152, "…", 3517, 3666, 3670, 3767, 3768], "ζ = 1/4*": [16, 22, 35, 52, 73, 85, 88, 91, 106, 114, 116, 125, 127, 137, 147, "…", 3517, 3666, 3670, 3767, 3768], "ζ = 1/2": [30, 32, 36, 51, 78, 80, 91, 93, 101, 115, 123, 123, 127, 128, 148, "…", 3517, 3666, 3670, 3767, 3768]}}, "density_of_states": {"bin_width_cm-1": 200, "percent_of_modes": [25, 19, 11, 11, 8, 2, 6, 4, 8, 0, 0, 0, 0, 0, 0, 0, 0, 4, 4]}, "mean_frequency_cm-1": 836, "mean_frequency_by_element_cm-1": {"Na": 174, "U": 143, "C": 940, "O": 446, "N": 755, "H": 1686}, "debye_temperature_of_the_mean_frequency_K": 1603, "widest_gap_cm-1": 1713, "branch_groups": [{"branches": 42, "range_cm-1": [0, 303], "kinetic_energy_percent": {"O": 64, "Na": 14}}, {"branches": 1, "range_cm-1": [312, 325], "kinetic_energy_percent": {"C": 58, "O": 37}}, {"branches": 1, "range_cm-1": [358, 362], "kinetic_energy_percent": {"O": 71, "C": 26}}, {"branches": 2, "range_cm-1": [380, 397], "kinetic_energy_percent": {"O": 68, "C": 24}}, {"branches": 1, "range_cm-1": [414, 429], "kinetic_energy_percent": {"O": 59, "C": 33}}, {"branches": 1, "range_cm-1": [440, 452], "kinetic_energy_percent": {"H": 90}}, {"branches": 8, "range_cm-1": [465, 564], "kinetic_energy_percent": {"H": 58, "O": 19, "C": 15}}, {"branches": 2, "range_cm-1": [585, 607], "kinetic_energy_percent": {"H": 48, "O": 26, "C": 13, "N": 13}}, {"branches": 1, "range_cm-1": [615, 625], "kinetic_energy_percent": {"H": 86}}, {"branches": 1, "range_cm-1": [642, 654], "kinetic_energy_percent": {"C": 45, "O": 35, "N": 13}}, {"branches": 1, "range_cm-1": [679, 684], "kinetic_energy_percent": {"C": 60, "N": 21, "O": 17}}, {"branches": 1, "range_cm-1": [695, 698], "kinetic_energy_percent": {"N": 66, "C": 24}}, {"branches": 1, "range_cm-1": [721, 725], "kinetic_energy_percent": {"C": 46, "N": 19, "H": 18, "O": 18}}, {"branches": 2, "range_cm-1": [736, 749], "kinetic_energy_percent": {"H": 59, "C": 22, "O": 15}}, {"branches": 4, "range_cm-1": [757, 801], "kinetic_energy_percent": {"H": 51, "C": 29, "O": 17}}, {"branches": 1, "range_cm-1": [808, 814], "kinetic_energy_percent": {"C": 70, "H": 14, "O": 12}}, {"branches": 4, "range_cm-1": [826, 856], "kinetic_energy_percent": {"O": 54, "C": 37}}, {"branches": 2, "range_cm-1": [868, 884], "kinetic_energy_percent": {"C": 61, "O": 29}}, {"branches": 1, "range_cm-1": [912, 944], "kinetic_energy_percent": {"O": 86, "U": 12}}, {"branches": 1, "range_cm-1": [1039, 1044], "kinetic_energy_percent": {"C": 64, "O": 30}}, {"branches": 1, "range_cm-1": [1170, 1179], "kinetic_energy_percent": {"C": 50, "N": 30, "O": 20}}, {"branches": 1, "range_cm-1": [1215, 1219], "kinetic_energy_percent": {"C": 71, "O": 17, "N": 12}}, {"branches": 1, "range_cm-1": [1271, 1279], "kinetic_energy_percent": {"C": 61, "O": 20, "N": 19}}, {"branches": 3, "range_cm-1": [1319, 1354], "kinetic_energy_percent": {"C": 56, "O": 28, "N": 15}}, {"branches": 2, "range_cm-1": [1388, 1412], "kinetic_energy_percent": {"C": 75, "O": 22}}, {"branches": 1, "range_cm-1": [1426, 1431], "kinetic_energy_percent": {"C": 85}}, {"branches": 2, "range_cm-1": [1562, 1568], "kinetic_energy_percent": {"C": 70, "N": 29}}, {"branches": 6, "range_cm-1": [1624, 1691], "kinetic_energy_percent": {"H": 59, "C": 25, "O": 16}}, {"branches": 2, "range_cm-1": [1701, 1732], "kinetic_energy_percent": {"C": 61, "O": 29}}, {"branches": 2, "range_cm-1": [3445, 3468], "kinetic_energy_percent": {"H": 95}}, {"branches": 2, "range_cm-1": [3507, 3521], "kinetic_energy_percent": {"H": 94}}, {"branches": 2, "range_cm-1": [3666, 3676], "kinetic_energy_percent": {"H": 94}}, {"branches": 2, "range_cm-1": [3764, 3769], "kinetic_energy_percent": {"H": 94}}], "zero_point_energy_meV_per_atom": 155.4, "vibrational_free_energy_meV_per_atom": {"50 K": 155, "100 K": 154, "200 K": 146, "298 K": 133, "600 K": 66, "1000 K": -68}, "vibrational_entropy_J_per_K_mol_atoms": {"50 K": 1.4, "100 K": 4.5, "200 K": 10.5, "298 K": 15.4, "600 K": 26.7, "1000 K": 36.9}, "isochoric_heat_capacity_J_per_K_mol_atoms": {"50 K": 2.7, "100 K": 6.4, "200 K": 10.9, "298 K": 13.7, "600 K": 18.5, "1000 K": 21.2}, "isochoric_specific_heat_at_298_K_J_per_g_K": 0.749, "mean_on_site_force_constant_N_per_m": {"Na": 49, "U": 756, "C": 806, "O": 443, "N": 644, "H": 279}, "rms_displacement_along_one_axis_at_298_K_Å": {"Na": 0.148, "U": 0.1, "C": 0.111, "O": 0.148, "N": 0.109, "H": 0.21}, "rms_displacement_along_one_axis_at_0_K_Å": {"Na": 0.072, "U": 0.032, "C": 0.056, "O": 0.073, "N": 0.056, "H": 0.152}, "rms_displacement_by_axis_at_298_K_Å": {"Na": {"a": 0.145, "b": 0.156, "c": 0.149}, "U": {"a": 0.108, "b": 0.099, "c": 0.103}, "C": {"a": 0.12, "b": 0.117, "c": 0.114}, "O": {"a": 0.156, "b": 0.158, "c": 0.151}, "N": {"a": 0.118, "b": 0.117, "c": 0.112}, "H": {"a": 0.226, "b": 0.216, "c": 0.201}}}, "ground_state": {"method": "r²SCAN+U", "program": "dft", "energy_above_hull_meV_per_atom": 121, "magnetic_order": "none"}, "notes_on_the_results": {"notes": ["The zone's boundary is listed only where a wave doubles the cell. The softest mode there has 49% of its kinetic energy on U, 28% on O and 17% on C, and moves the atoms mostly along b."]}, "run_times": {"this_property": ["r²SCAN+U single point, 487 runs: from 17 s (35 atoms, 96 k-points) to 4.4 min (70 atoms, 48 k-points) on 16 vCPUs, summing to 15 h.", "r²SCAN+U DFPT permittivity and Born charges with their ground state (35 atoms, 48 k-points, 96-point k-mesh for the field's response in a reduced basis): 6.8 min on 16 vCPUs (Intel Xeon).", "phonopy, phonon spectrum and thermal properties from given force constants (35 atoms): 24 s on 4 vCPUs (AMD EPYC).", "phonopy, phonon density of states from given force constants (35 atoms): 9 s on 4 vCPUs (AMD EPYC).", "phonopy, phonon dispersion from given force constants (35 atoms): 3 s on 4 vCPUs (AMD EPYC).", "Together these used 244 vCPU-hours."]}}